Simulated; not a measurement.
{"formula": "La5Y3Sb8", "space_group": "R-3m", "property": "relaxed structure and formation energy", "method": {"name": "r²SCAN+rVV10", "program": "dft"}, "notes": ["A learned potential took the relaxation's first steps, and DFT finished it. No distortion of lower symmetry was looked for, except any that an order of spins or orbitals brings, so the crystal may be unstable against one.", "The values with spin–orbit coupling rest on a further run, with no atom moved. All the others leave it out.", "The hull is built from a list of measured and predicted phases of these elements, in the same method. Most of those were relaxed by a learned potential and then loosely by DFT, which in a few left the potential's cell as it was.", "In our tests the cohesive energies of 22 transition metals missed by 0.4 eV per atom on average, and a compound carries its elements' errors in proportion.", "A label such as La1 counts that element's sites, in the structure's order.", "The formation energy is relative to double hcp La, hcp Y (ferromagnetic in r²SCAN+rVV10, unlike the real metal; the moments lower that metal by about 40 meV per Y atom) and rhombohedral Sb.", "Our list of phases has no other structure of this formula, so none was compared."], "caution": "Some of these results are doubtful; see the notes after them.", "structure": {"cell": {"a": 9.059, "c": 22.155}, "sites": [["La", "3a", 0, 0, 0], ["La", "3b", 0, 0, 0.5], ["La", "9d", 0.5, 0, 0.5], ["Y", "9e", 0.5, 0, 0], ["Sb", "6c", 0, 0, 0.2543], ["Sb", "18h", 0.1637, 0.8363, 0.5863]], "relaxed_in": "r²SCAN+rVV10", "before_relaxation": {"source": "a calculated one from the Alexandria database", "space_group": "R-3m", "cell": {"a": 9.085, "c": 22.21}, "sites": [["La", "3a", 0, 0, 0], ["La", "3b", 0, 0, 0.5], ["La", "9d", 0.5, 0, 0.5], ["Y", "9e", 0.5, 0, 0], ["Sb", "6c", 0, 0, 0.2542], ["Sb", "18h", 0.1638, 0.8362, 0.5862]]}}, "values": {"formation_energy_eV_per_atom": -1.465, "energy_above_hull_meV_per_atom": 12, "cohesive_energy_eV_per_atom": 5.0, "band_gap_eV": 0.0, "states_at_fermi_level_per_eV_per_atom": 0.09, "unenhanced_sommerfeld_coefficient_mJ_per_K2_per_mol_of_atoms": 0.22, "density_g_per_cm3": 6.12, "volume_Å3_per_atom": 32.8, "magnetic_order": "none", "formation_energy_with_spin_orbit_eV_per_atom": -1.469, "band_gap_with_spin_orbit_eV": 0.0, "states_at_fermi_level_with_spin_orbit_per_eV_per_atom": 0.09, "dimensions_of_bonding": 3, "is_polar": false, "nearest_neighbours_Å": {"Y–Sb": 3.14, "La–Sb": 3.2}, "neighbours": {"La1": "6 Sb at 3.20 Å [octahedron]", "La2": "6 Sb at 3.20 Å [octahedron]", "La3": "6 Sb at 3.26 Å [octahedron]", "Y": "6 Sb (4 at 3.14 and 2 at 3.15 Å) [octahedron]", "Sb1": "3 Y at 3.15 Å and 3 La at 3.26 Å", "Sb2": "2 Y at 3.14 Å and 4 La (2 at 3.20 and 2 at 3.26 Å)"}, "lowest_mixture_of_other_formulas": [{"formula": "LaSb", "space_group": "Fm-3m", "share_of_atoms": 0.625, "formation_energy_eV_per_atom": -1.52, "structure_is_from": "the Materials Project"}, {"formula": "YSb", "space_group": "Fm-3m", "share_of_atoms": 0.375, "formation_energy_eV_per_atom": -1.405, "structure_is_from": "the Materials Project"}], "energy_above_that_mixture_meV_per_atom": 12}, "notes_on_the_results": {"notes": ["The states at the Fermi level are averaged over about 0.1 eV. Its bands overlap so little that this average may be what gives it most of them, so they and the Sommerfeld coefficient are only rough.", "The relaxed crystal is itself among the listed phases, one from Alexandria.", "No moments survive from a start with parallel spins.", "It has no gap, as the valence and conduction bands overlap, by at least 0.15 eV.", "With spin–orbit coupling it has no gap, as the valence and conduction bands overlap by at least 0.25 eV. Without it there is none, as they overlap by at least 0.15 eV. The two overlaps come from different k-points, so a change in them needn't all be the coupling's.", "Its bands, in r²SCAN+rVV10, touch or overlap only slightly, and that functional can close a real gap."], "on_the_method": {"known_error": "On compounds with a large volume per atom in our tests, it missed measured formation enthalpies by 0.06 eV per atom and volumes by 1.7% on average. Its competing phases and elements may have used any of our builds. Put on one zero, their energies agreed within 0.13 meV per atom in nine of ten, but about one magnetic run in fifty ended in another state."}}, "run_times": {"relaxation_and_ground_state": ["The learned potential PET-MAD, first guess at the structure, which DFT may not use (16 atoms): 13 s on 4 vCPUs (Intel Xeon).", "r²SCAN+rVV10 single point, 2 runs (16 atoms): 20 s (4×4×4 k-mesh) and 21 s (16 k-points, spin-polarised) on 4 vCPUs (AMD EPYC).", "r²SCAN+rVV10 relaxation (16 atoms, 50 k-points, 5 steps): 12 s on 16 vCPUs (AMD EPYC).", "r²SCAN+rVV10 single point with band energies, 4 runs (16 atoms, 50 k-points): from 12 s (bands at 22 k-points) to 95 s (bands at 190 k-points) on 16 vCPUs, summing to 2.3 min.", "r²SCAN+rVV10 single point with density of states (16 atoms, 50 k-points, 400-point k-mesh for the density of states): 13 s on 16 vCPUs (AMD EPYC).", "r²SCAN+rVV10+SOC single point with density of states (16 atoms, 50 k-points, 400-point k-mesh for the density of states): 47 s on 16 vCPUs (AMD EPYC).", "r²SCAN+rVV10+SOC single point with band energies (16 atoms, 50 k-points, bands at 11 k-points): 25 s on 16 vCPUs (AMD EPYC).", "Together these used 66 vCPU-minutes."]}}